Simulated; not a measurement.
{"formula": "Ca4Al6O12S", "space_group": "I-43m", "property": "effective masses", "method": {"name": "r²SCAN without spin–orbit coupling or phonons, as the bare bands' conductivity masses, averaged over each edge's carriers at 300 K", "program": "The DFT code and BoltzTraP2 26.3.1"}, "notes": ["The distance to the next band is the least at one k-point, among the states within 0.1 eV of the edge.", "Spin–orbit coupling splits a degenerate valence top, and in our tests on nine cubic crystals made the holes' density-of-states mass 1.8 times lighter.", "Values are capped at 50 mₑ. A heavier mass is only rough, and the interpolation's noise can make it far too light.", "The remaining notes are on the crystal's structure and ground state.", "The gap in r²SCAN is typically 20 to 30% too narrow, by our tests."], "caution": "Some of these results are doubtful; see the notes after them.", "structure": {"cell": {"a": 9.022}, "sites": [["Ca", "8c", 0.1777, 0.1777, 0.1777], ["Al", "12d", 0.25, 0.5, 0], ["O", "24g", 0.146, 0.146, 0.4252], ["S", "2a", 0, 0, 0]], "relaxed_in": "r²SCAN", "starting_structure": "a calculated one from the Materials Project"}, "values": {"electron_mass_mₑ": 0.45, "electron_density_of_states_mass_mₑ": 0.45, "effective_density_of_conduction_states_at_300_K_per_cm3": 7.5e+18, "conduction_bottom_at": "Γ", "distance_to_the_next_conduction_band_eV": 1.84, "hole_mass_mₑ": "over 50", "hole_density_of_states_mass_mₑ": 46, "effective_density_of_valence_states_at_300_K_per_cm3": 7.9e+21, "valence_top_at": "Γ", "distance_to_the_next_valence_band_eV": 0.0}, "ground_state": {"method": "r²SCAN", "program": "dft", "energy_above_hull_meV_per_atom": 11, "magnetic_order": "none"}, "notes_on_the_results": {"notes": ["Holes, whose edge lies at Γ: 180 mₑ in all directions. Their density-of-states mass, with all bands and valleys, is 46.4 mₑ. Three bands meet at the edge."], "on_the_method": {"known_error": "We have no test on bands as narrow as its holes', whose masses depend strongly on the functional, and whose real carriers often hop as small polarons, while in our tests the electrons' masses of 12 semiconductors were 8% off HSE06's."}}, "run_times": {"this_property": ["r²SCAN single point with band energies, 2 runs (23 atoms, 3×3×3 k-mesh): 12 s (bands at 16 k-points) and 18 s (bands at 22 k-points) on 4 vCPUs (AMD EPYC).", "r²SCAN single point with band energies, 3 runs (23 atoms, 3×3×3 k-mesh): from 8 s (bands at 31 k-points) to 59 s (bands at 320 k-points) on 16 vCPUs (AMD EPYC), summing to 2.0 min.", "BoltzTraP2, band interpolation and Boltzmann transport (23 atoms, 4 bands, 49 irreducible k-points): 5 s on 4 vCPUs (AMD EPYC).", "Together these used 35 vCPU-minutes."]}}